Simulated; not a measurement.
{"formula": "Sc6RuPt5", "space_group": "Cmmm", "property": "electric field gradients and quadrupole couplings", "method": {"name": "r²SCAN", "program": "dft", "known_error": "In our tests on 74 crystals, 83 quadrupole couplings of various elements lay typically 10% from the measured ones, and within 25% four times in five, though small ones can be far off."}, "notes": ["Spin–orbit coupling is left out, which can move the gradients at and beside Pt. In our tests it moved some heavy elements' by next to nothing, and Bi's in Bi₂Se₃ by over half."], "caution": "Some of these results are doubtful; see the notes after them.", "structure": {"cell": {"a": 4.627, "b": 13.889, "c": 6.51}, "sites": [["Sc", "4k", 0, 0, 0.2482], ["Sc", "8n", 0, 0.3347, 0.2481], ["Ru", "2b", 0.5, 0, 0], ["Pt", "2c", 0.5, 0, 0.5], ["Pt", "4i", 0, 0.1627, 0], ["Pt", "4j", 0, 0.1692, 0.5]], "relaxed_in": "r²SCAN", "starting_structure": "a calculated one from the Alexandria database"}, "values": {"sites": null}, "ground_state": {"method": "r²SCAN", "program": "dft", "energy_above_hull_meV_per_atom": 20, "magnetic_order": "none"}, "notes_on_the_results": {"notes": ["The gradients are for atoms at rest. Vzz is the tensor's principal value of largest size, in 10²¹ V/m², and η its asymmetry. A site's number counts its element's sites in the structure's order. None is given as a value, since a gradient at Pt didn't settle.", "At Pt1, Vzz = −10.6 along c and η = 0.02. A coarser mesh of k-points changes it by 7%.", "The gradient at Pt2 didn't settle, since its Vzz of about +4.68 changes by 2.27 on a coarser mesh of k-points.", "The gradient at Pt3 didn't settle, since its Vzz of about +0.15 changes by 1.34 on a coarser mesh of k-points.", "By Löwdin's projections, Pt1's d orbitals hold 9.02 electrons, and dxy + dx²−y² − (dxz + dyz)/2 − dz² is +0.07, with z along the axis of Vzz. These counts move charge from anions to cations, so they compare only between sites with like neighbours, and to about 0.03 electron. A positive imbalance makes Vzz more positive, but uneven p orbitals, which aren't counted, often outweigh it.", "Vzz at other sites: Sc1 −0.37, Sc2 −0.37, Ru −0.71. Vzz at Ru is unsure, since it changes much with the k-points.", "At another element's site that isn't called unsure, a coarser mesh of k-points may change the gradient by up to a quarter, or by 0.04 × 10²¹ V/m² where it is small."]}, "run_times": {"this_property": ["r²SCAN single point with electric field gradients, 2 runs (12 atoms, 800 eV cutoff): 24 s (432 k-points) and 47 s (900 k-points) on 16 vCPUs (AMD EPYC).", "r²SCAN single point (12 atoms, 432 k-points): 15 s on 16 vCPUs (AMD EPYC).", "Together these used 23 vCPU-minutes."]}}